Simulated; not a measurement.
{"material": "amorphous Al₀.₉Mg₀.₁O₁.₄₅ on GaN", "family": "amorphous insulators on GaN and silicon carbide", "design": {"channel": "GaN", "host": "Al", "guest": "Mg", "share": 0.1, "nitrogen": 0}, "what": "band alignment of amorphous Al₀.₉Mg₀.₁O₁.₄₅ on GaN(0001)", "method": "The line-up is the mean of 10 stacks in r²SCAN, and the insulator's edges are the median of 6 vibrating cells in dielectric-dependent PBE0. All were quenched with the learned potential PET-MAD. The channel's edges are HSE06's, with spin–orbit coupling. The code is our DFT code, but for the channel's lattice and spin–orbit shift and the permittivity, which are VASP's. The interfaces are abrupt, with no interlayer. A stack has a gap if r²SCAN gives it over 0.3 eV at its one k-point. The others are averaged in, and the barriers are unsound if they are the majority. VASP is version 6.6.1, in our patched build r9 for the channel, and our patched build r10 for the permittivity. Stacks and cells of the glass are tested by their structures, with limits of our own, and those that fail are left out of the means. A stack fails if no chain of bonds leads through its insulator, if it holds a molecule of N₂, or if it partly crystallised. A cell of the glass fails for either of the last two reasons, and also counts as partly crystallised if neighbouring cations' bond-order vectors q₆ overlap by over 0.5 on average. One with a bond between two anions is also run in r²SCAN on 2×2×2 k-points, and fails unless it has a gap of at least 0.5 eV there. Any that fail several tests are counted under only one. The method's own check against measurements was made without these tests. PET-MAD gives forces in two ways, as the gradient of its energy and by a quicker direct prediction, which needn't agree with it. The glass alone was quenched with the gradient. The stacks, and the glasses in the method's own check against measurements, were quenched with the direct forces. On average, the middles of the stacks' films are 96% as dense as the glass. The optical permittivity is from r²SCAN in VASP.", "check_against_measurements": {"summary": "Barriers for holes were compared with 18 photoemission values from three groups, mostly of simple oxides on GaN. A change of insulator within one group's values was 0.63 eV off, against 1.03 eV for predicting no change, but among the metal oxides alone it was hardly better than predicting no change. Barriers for electrons failed the same check (1.6 eV off, no better than no change), and oxynitrides, the interface's own dipole and the other properties are unchecked.", "properties": {"barrier for holes": {"bar": "missed, with an error in a change of 0.63 eV, where 0.5 was allowed and predicting no change gives 1.03", "least_change_taken_as_resolved": "0.65 eV"}}, "failed": {"barrier for electrons": "an error in a change of 1.63 eV, against a bar of 0.50 and 1.60 for predicting no change"}}, "known_limit": "Against 12 measured cases on GaN and SiC, ten of this method's conduction edges were within about 0.8 eV, as often high as low. MgO's was about 3 eV too low, and that of an oxide of Al and Ti 1.5 eV too high. So a change in the barrier for electrons between insulators was no better than predicting none.", "caveats": ["By our own rule, a cell is partly crystallised if its cations' strongest Bragg peak is over half a perfect crystal's. Glassy ones have 0.15 to 0.4 of it, and some lie between.", "The hybrid's gaps of these glasses can miss those of real films by about 2 eV either way. Silica's is 9.9 eV against a measured 8.9 (Afanas'ev and Stesmans, 2000), and MgO's barriers on GaN are 2.3 eV for holes and 0.1 for electrons, against a measured 1.2 and 2.8 (Supardan and colleagues, 2019)."], "against_photoemission": "This very pair wasn't compared. In the check's Al₂O₃ on GaN, the insulator's conduction edge over the channel's valence edge is 0.13 eV above the median of 3 series of measurements (whose values span 0.8 eV), and the barrier for holes is within 0.1 eV of the median of 2 series of measurements (whose values span 0.8 eV). This design may miss by another amount.", "percent_of_stacks_with_a_gap": 100.0, "channel_gap_ev": 3.154, "values": {"electron_barrier_ev": 2.366, "hole_barrier_ev": 1.561, "insulator_gap_ev": 7.082, "density_g_cm3": 3.007, "optical_permittivity": 2.719}, "standard_errors_of_sampling": {"electron_barrier_ev": 0.086, "hole_barrier_ev": 0.094, "insulator_gap_ev": 0.058, "density_g_cm3": 0.056, "optical_permittivity": 0.028}, "tests_of_the_structures": {"stacks": {"calculated": 10, "passed": 10}, "cells_of_the_glass": {"calculated": 6, "passed": 6}}, "definitions": "The barrier for holes is the channel's valence edge less the insulator's, and that for electrons is the insulator's conduction edge less the channel's. By our own rule, the glass's valence edge passes over one filled level for every 20 anions, which in oxides usually puts it 0.2 to 0.7 eV under the highest, and with nitrogen can put it further. Its conduction edge passes over up to as many empty levels that are spread over fewer than ten atoms.", "run_times": ["r²SCAN and HSE06 on the channel's crystal in our DFT code (4 atoms): 11 s on 16 vCPUs (Intel Xeon).", "melt and quench of the insulator on the channel with PET-MAD, 10 runs (307 atoms): 733 to 1,926 s each on 16 vCPUs (AMD EPYC, Intel Xeon).", "r²SCAN relaxation of the stack in our DFT code, 10 runs (397 atoms): 263 to 582 s each on 16 vCPUs (AMD EPYC, Intel Xeon).", "melt, quench and vibrations of the glass with PET-MAD, on its energy's gradient, 6 runs (125 atoms): 2,507 to 2,859 s each on 4 vCPUs (Intel Xeon).", "r²SCAN relaxation of the glass in our DFT code, 6 runs (125 atoms): 58 to 301 s each on 16 vCPUs (AMD EPYC, Intel Xeon).", "levels of the glass in our DFT code, once with HSE06 and twice with dielectric-dependent PBE0, 6 runs (125 atoms): 125 to 426 s each on 16 vCPUs (AMD EPYC, Intel Xeon)."]}